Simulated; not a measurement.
{"formula": "Y3ZrCo8", "space_group": "R3m", "property": "plasma frequency and Fermi velocity", "method": {"name": "r²SCAN", "program": "The DFT code and BoltzTraP2 26.3.1", "known_error": "In our tests on 28 metals, its plasma frequencies missed the measured ones by 13% in the median and were mostly too high, most of all in the magnets Fe and FeSn, at 1.7 and 2.6 times the measured."}, "notes": ["BoltzTraP2 interpolated the bands from 132 irreducible k-points. The sums over the Fermi surface are at 300 K, without spin–orbit coupling. The plasma frequency is Drude's, unscreened. All electrons are taken to have one mean free path λ, which isn't calculated. Correlations that make electrons heavier are left out.", "These are the figures of the magnetic order that is given, and can change much with that order.", "The remaining notes are on the crystal's structure and ground state.", "r²SCAN puts the magnetic metals Cr, Fe and Co too low in energy beside many of their compounds, so one that has been made can seem unstable, most of all where that element is among its competing phases.", "r²SCAN can give a metal moments that are too large, or that the real one lacks, and can choose the wrong order."], "structure": {"cell": {"a": 5.032, "c": 24.563}, "sites": [["Y", "3a", 0, 0, 0], ["Y", "3a", 0, 0, 0.1255], ["Y", "3a", 0, 0, 0.4998], ["Zr", "3a", 0, 0, 0.6245], ["Co", "3a", 0, 0, 0.3121], ["Co", "3a", 0, 0, 0.8121], ["Co", "9b", 0.1654, 0.8346, 0.8977], ["Co", "9b", 0.1683, 0.8317, 0.3937]], "relaxed_in": "r²SCAN", "starting_structure": "a calculated one from the Alexandria database"}, "values": {"plasma_frequency_eV": 2.82, "rms_fermi_velocity_1e5_m_per_s": 2.15, "resistivity_times_mean_free_path_1e-16_ohm_m2": 16.7, "lowest_plasma_frequency_eV": 2.64, "highest_plasma_frequency_eV": 2.91, "resistivity_times_mean_free_path_along_best_axis_1e-16_ohm_m2": 15.6, "resistivity_times_mean_free_path_along_worst_axis_1e-16_ohm_m2": 19.3, "spin_polarisation_of_current_percent": 32}, "ground_state": {"method": "r²SCAN", "program": "dft", "energy_above_hull_meV_per_atom": 65, "magnetic_order": "ferrimagnetic"}, "notes_on_the_results": {"notes": ["The plasma frequency is 2.91 eV in the ab plane and 2.64 along c, with a root mean square of 2.82.", "The resistivity times λ is 15.6 × 10⁻¹⁶ Ω m² in the ab plane and 19.3 along c, with a harmonic mean of 16.7.", "The mean plasma frequency is 2.29 eV for the majority spin and 1.64 eV for the minority spin, which add in squares. In these sums the two spins have 0.19 and 0.79 states per eV and atom, with root-mean-square velocities of 3.98 and 1.40 × 10⁵ m/s. With one relaxation time, the current's spin polarisation is 32%, in favour of the majority spin."]}, "run_times": {"this_property": ["r²SCAN single point with band energies, 3 runs (12 atoms, 500 k-points, spin-polarised): from 35 s (bands at 58 k-points) to 83 s (bands at 320 k-points) on 16 vCPUs (AMD EPYC), summing to 2.8 min.", "BoltzTraP2, band interpolation and Boltzmann transport, 2 runs (12 atoms): 6 s (20 bands, 58 irreducible k-points) and 7 s (19 bands, 132 irreducible k-points) on 4 vCPUs (Intel Xeon).", "Together these used 45 vCPU-minutes."]}}